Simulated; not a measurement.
{"formula": "FeAsO4", "space_group": "P-1", "property": "vacancy", "of": {"defect": "Fe vacancy", "charge": 0}, "method": {"name": "r²SCAN+U (U = 2.5 eV on Fe) supercell, relaxed in a fixed cell", "program": "dft", "known_error": ""}, "notes": ["It is in an antiferromagnetic supercell of 96 atoms that repeats every 10.6 Å.", "With a U, the energy of elemental Fe has a shift that is fitted to measured formation enthalpies.", "In the compound the chemical potential of Fe is at most its element's, and wherever it is lower, the vacancy costs less by as much.", "Only the neutral defect was calculated, though in a crystal with a gap a charged one may cost less.", "The remaining notes are on the crystal's structure and ground state.", "In our tests on oxides, the gap in r²SCAN with a U missed measured ones by 0.5 eV on average, and was about as often too wide as too narrow.", "r²SCAN+U can choose the wrong magnetic order, or give one to a crystal that really has none."], "structure": {"cell": {"a": 5.308, "b": 5.394, "c": 6.503, "alpha": 72.18, "beta": 86.59, "gamma": 68.7}, "sites": [["Fe", "2i", 0.2066, 0.2616, 0.2009], ["As", "2i", 0.167, 0.1323, 0.725], ["O", "2i", 0.0834, 0.3593, 0.8774], ["O", "2i", 0.1087, 0.9446, 0.293], ["O", "2i", 0.2594, 0.2873, 0.4846], ["O", "2i", 0.4223, 0.844, 0.865]], "relaxed_in": "r²SCAN+U (U = 2.5 eV on Fe)", "starting_structure": "a guess, made by putting other elements into another crystal's structure, and relaxing or resizing it with learned potentials"}, "values": {"formation_energy_with_its_atom_put_in_its_element_eV": 8.79, "element_as": "Fe's fitted energy", "change_of_net_moment_muB": 4.0}, "ground_state": {"method": "r²SCAN+U", "program": "dft", "energy_above_hull_meV_per_atom": 0, "magnetic_order": "antiferromagnetic"}, "notes_on_the_results": {"notes": ["Relaxing moves the nearest atoms: 5 O by between 0.37 Å inwards and 0.17 Å outwards. That counts only the distance from the site, and the whole move is up to 1.26 Å. The distances that shorten by 0.4 Å or more, to under 3.6 Å, are 1 O–O from 2.87 to 1.46 Å, 1 As–O from 3.33 to 2.63 Å, 1 As–O from 4.25 to 2.83 Å, 1 As–O from 3.54 to 3.14 Å, 1 O–O from 3.97 to 3.14 Å, 1 O–O from 4.75 to 3.32 Å and 2 more, which may include new bonds.", "The crystal's gap in r²SCAN+U is 3.07 eV, and the vacancy leaves 1.0 electrons in it, about 0.5 eV above the valence band, and 1.0 empty states in it, about 1.0 eV above the valence band. Further empty levels lie down to about 0.2 eV under the conduction band, and further filled levels lie up to about 0.2 eV above the valence band.", "If Fe's charge in the crystal is +3, as was assumed, its vacancy leaves three holes. A U can hold them on single atoms, so relaxations were started with them on chosen atoms, and with none chosen. In the lowest, no single atom with a U takes up much of them. Every start ended in that state. No start put a lone hole on a single anion. Other placements may be lower.", "A learned potential (PET-OMat) gave DFT its first guess. It also pushed the atoms around this vacancy to look for other minima, and the lowest that it reached in that way led DFT to the form that counts. Such a search can miss a still lower one. Four further starting structures for DFT had a new bond between two of the vacancy's anions, or one anion moved into the empty site. Those gave no clearly lower form. Also relaxed: the same site from a starting structure with bonded anions, 0.62 eV higher (its largest move is O's 0.47 Å); the same site from a starting structure with bonded anions, 0.67 eV higher (its largest move is O's 0.28 Å); the same site from a starting structure with an anion in the empty site, 1.23 eV higher (its largest move is O's 2.14 Å, its shortest new contact is O–O at 1.20 Å and its highest filled level lies about 1.2 eV above the valence band); the same site from a starting structure with an anion in the empty site, 1.67 eV higher."]}, "run_times": {"this_property": ["The learned potential PET-OMat, relaxations of a supercell with a vacancy (95 atoms, 1 defect position): 3.9 min on 16 vCPUs (AMD EPYC).", "r²SCAN+U relaxation in a fixed cell, 16 runs (6 k-points, spin-polarised): from 1.8 min (96 atoms, 8 steps) to 9.1 min (95 atoms, 12 steps) on 16 vCPUs, summing to 84 min.", "r²SCAN+U single point, 3 runs (spin-polarised): from 6 s (24 atoms, 24 k-points) to 2.1 min (95 atoms, 18 k-points) on 16 vCPUs, summing to 2.6 min.", "Together these used 24 vCPU-hours.", "Its runs, timed or not, include those on the perfect crystal, but not any shared ones behind its element's energy."]}}